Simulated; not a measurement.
{"property": "capture of carriers at a defect's level", "host": "α-quartz SiO₂", "formula": "SiO2", "space_group": "P3_221", "defect": "C on a site of O", "symbol": "C_O", "level": "(+2/+1)", "series": ["Capture at the levels of C_O in α-quartz SiO₂", "Capture at the (+2/+1) level of C_O in α-quartz SiO₂, alone and with a neighbouring defect", "Capture at the (+2/+1) level of defects on a site of O in α-quartz SiO₂", "Capture at the (+2/+1) level of C on an anion's site, in several hosts"], "method": "Every value is calculated by DFT, and not measured, in our plane-wave PAW DFT code. Each is under its method's name: the screened hybrid HSE06; DD-r²SCAN, which is r²SCAN with a share of 1/ε∞ = 0.417 of unscreened exact exchange; the middle-range hybrid HISS; or plain r²SCAN, whose gap is too narrow. The cell has 144 sites, on r²SCAN's lattice, with one mean-value k-point and smooth cutoffs centred on 510 eV (HSE06 and HISS) and 540 eV (DD-r²SCAN and r²SCAN). Each charge's start came from a search of many sites, shapes and spins in r²SCAN and HSE06, on an earlier build. HSE06 relaxed those starts. To find two states that a downhill path joins, one charge's structure is then given the other charge and relaxed. Each method relaxed both states at those spins, and followed each along the line through the minima, with closed shells kept unpolarised. Lower electronic states were searched for at both minima's structures, and not at the other points. The points take a looser SCF tolerance than the default, which moved a test's energy by under 0.2 meV. Where the carrier leaves its orbital on the defect, the difference of the two curves is extended as a straight line. Levels have Kumagai and Oba's correction (Phys. Rev. B 89, 195205), and count from that method's own band edges. The ions beyond the cell are added, as a second vibration that a point charge displaces, to the relaxation energies, Huang–Rhys factors, light, barriers and cross-sections. Cross-sections follow Alkauskas, Yan and Van de Walle (Phys. Rev. B 90, 075202), on each method's anharmonic curves. All take HSE06's electron–phonon coupling with the bands within 26 meV of the edge, uncorrected for the cell's charge, and a point charge's Sommerfeld factor at HSE06's harmonic mean mass. That analysis is by our own code. There is no spin–orbit coupling, dispersion term, vibrational entropy or narrowing of the gap by vibrations.", "lab_check": {"result": "This kind missed most of the marks that were set before it was compared with measurements. Only its levels passed. The figures are HSE06's, mostly for Si, Ge and GaN, and no gate oxide or silicon nitride was checked.", "levels": "Passed in HSE06 and DD-r²SCAN, and missed in the other two. 55 of 57 were found, and missed by 0.13 eV on average (10% of the gap), and by up to 0.67. DD-r²SCAN's missed by 0.13, HISS's by 0.18 and r²SCAN's by 0.28. Differences within a host missed by 0.14 eV, which is 90% of their mean size, though those over 0.2 eV had the right sign in 93% of pairs. The only three in oxides (Ga₂O₃ and ZnO) were all about 0.4 eV too shallow (34 to 71% of their depth). HSE06's gaps of GaN and AlN are 8% too narrow, and the other hybrids' 5 to 16% too wide. Oxides' gaps may be further off.", "relaxation_energies": "Missed. 20 were too large by 0.17 eV on average (53% of the measured mean), as an offset and not a factor, and the other hybrids' were larger still. In GaN about 0.07 eV of that comes from how the measured ones are defined. Changes within a host were good to 28%, and those over 0.1 eV had the right sign in 96% of pairs. Ten phonon energies were 37% too low, largely as they leave out the ions beyond the cell.", "light": "Missed. All 16 energies were too low, by 0.45 eV on average (17%; DD-r²SCAN's missed by 12% and HISS's by 11%) and by up to 1.3 in ZnO, though changes over 0.2 eV within a host all had the right sign. Ten widths in GaN were within 11% on average, but their order was unreliable.", "cross_sections": "Missed badly. 30 of 44 got a value. The 16 that release under three times their relaxation energy were off by a median factor of 10, and by up to 10⁵. The other 14 were off by a median factor of about 6,000, and by up to 10¹⁰ or more, nearly all too low, as were all 7 at attractive centres.", "barriers": "Missed. The cross-sections' own had a value for only 11, which missed by 0.02 eV on average, or as much as their size. Of the 16 classical barriers on the curves, 8 were under 0.1 eV, and the rest were 0.12 to 2.3 eV. So a high barrier or a small cross-section here doesn't show that the real capture is slow."}, "known_error": "A random sample, of 69 levels of 25 defects, was repeated in HSE06 in a cell about twice as large, at one k-point. In gaps over 2 eV the levels moved by 0.3% of the gap on average, the relaxation energies by 1.5% of their mean and the barriers by 5% of theirs. In narrower gaps those were 1.3%, 7% and 27%, the last mostly in a few cases. Cross-sections typically moved under twofold, but at worst by over 10⁵ (in Ge). By the later, fuller set of those repeats, about one in nine distances between the minima, and one in seven Huang–Rhys factors, moved by 10% or more. Searching 26 crossings in all coordinates changed their barriers by about 20% of their mean, and lowered 5 by over 0.1 eV. In a small cell, VASP's HSE06 repeated 172 sums of the two relaxation energies to 0.3% of their mean in the wider gaps, and to 0.5% in the narrower. In one more it ended in another electronic state, and was 55% higher. A barrier that rests on an extended curve is rough. Searching 61 defects again, with three times the random moves, found a lower state at 7 of their 183 stable charges (4%).", "definitions": "Q is the mass-weighted distance along the straight line from the higher charge's minimum (x = 0) to the lower's (x = 1). A charge's relaxation energy is its energy at the other's structure above its own minimum. Its phonon energy is from the cell's curvature along Q about that minimum, and its Huang–Rhys factor counts the phonons in its relaxation. A barrier on the curves is the least classical energy at which the two states meet, with the carrier at its band's edge. Tunnelling or a crossing off the line can make a real activation energy far lower, and a repulsive centre's field adds to it. Marcus's is (released − λ)²/4λ, for the mean relaxation energy λ, where the two are within twofold. A capture is inverted if it releases more than the final charge's relaxation energy. Light's energies are vertical ones, between the level and that band's edge. They're given where they lie in the gap and both charges keep the carrier on the defect, and don't show that it glows. A width is at half height, for a Gaussian. It takes one vibration along the line for all those in the cell, and so is narrower than they would give wherever soft and stiff ones both take part. A cross-section is for direct capture by many phonons alone, into one final structure, and is the coefficient over √(3kT/m), with the density-of-states mass. It leaves out capture through excited or hydrogen-like states, other vibrations, Auger capture and light, so a real one can be far larger. The carrier is taken to be in its band, though many oxides trap holes by themselves. A host's atom between the sites, with an empty site beside it, has sometimes just swung aside by about 1 Å, with its bonds whole. A small v is a vacancy.", "notes_with_values_in_HSE06_unless_they_name_another_method": ["Some of these results are doubtful; see the notes after them."], "band_gap_eV": {"HSE06": 7.82, "DD-r²SCAN": 10.58, "HISS": 8.97, "r²SCAN": 6.61}, "level_above_valence_band_eV": {"HSE06": 2.25, "DD-r²SCAN": 3.72, "HISS": 2.83, "r²SCAN": 1.34}, "distance_between_the_minima_u½Å": {"HSE06": 1.69, "DD-r²SCAN": 1.68, "HISS": 1.69, "r²SCAN": 1.67}, "longest_move_of_an_atom_Å": {"HSE06": 0.14, "DD-r²SCAN": 0.13, "HISS": 0.13, "r²SCAN": 0.14}, "part_of_each_relaxation_energy_from_ions_beyond_the_cell_eV": 0.33, "states": [{"charge": 2, "net_spin_μB": 0, "structure_in_HSE06": "One Si lies between the sites, with 3 O at 1.57 to 1.78 Å and 1 C at 1.93 Å. One C lies 0.52 Å from a 2-fold site of O, with 1 O at 1.26 Å and 2 Si at 1.93 to 1.95 Å. A 4-fold site of Si is empty, 1.42 Å from the Si and 1.21 Å from the C. Those two atoms are 1.93 Å apart.", "relaxation_energy_eV": {"HSE06": 1.53, "DD-r²SCAN": 1.66, "HISS": 1.63, "r²SCAN": 1.43}, "phonon_energy_meV": {"HSE06": 59, "DD-r²SCAN": 63, "HISS": 62, "r²SCAN": 59}, "Huang_Rhys_factor": {"HSE06": 23.0, "DD-r²SCAN": 24.0, "HISS": 24.0, "r²SCAN": 21.0}}, {"charge": 1, "net_spin_μB": 1, "structure_in_HSE06": "One Si lies between the sites, with 3 O at 1.58 to 1.86 Å and 1 C at 1.84 Å. One C lies 0.40 Å from a 2-fold site of O, with 1 O at 1.38 Å and 2 Si at 1.84 to 1.86 Å. A 4-fold site of Si is empty, 1.33 Å from the Si and 1.28 Å from the C. Those two atoms are 1.84 Å apart.", "relaxation_energy_eV": {"HSE06": 1.56, "DD-r²SCAN": 1.66, "HISS": 1.64, "r²SCAN": 1.5}, "phonon_energy_meV": {"HSE06": 61, "DD-r²SCAN": 64, "HISS": 63, "r²SCAN": 60}, "Huang_Rhys_factor": {"HSE06": 23.0, "DD-r²SCAN": 23.0, "HISS": 23.0, "r²SCAN": 22.0}}], "electron_capture": {"reaction": "C_O(+2) + e⁻ → C_O(+1)", "centre": "attractive", "energy_released_eV": {"HSE06": 5.57, "DD-r²SCAN": 6.86, "HISS": 6.15, "r²SCAN": 5.27}, "barrier_rests_on_an_extended_curve_in": "HSE06 and r²SCAN", "barrier_on_the_curves_eV": {"HSE06": "over 2.5", "DD-r²SCAN": "over 2.5", "HISS": "over 2.5", "r²SCAN": "over 2.5"}, "Marcus's_barrier_eV": {"HSE06": "over 2.5", "DD-r²SCAN": "over 2.5", "HISS": "over 2.5", "r²SCAN": 2.47}, "emitted_light_eV": {"HSE06": 4.01, "DD-r²SCAN": 5.19, "HISS": 4.51, "r²SCAN": 3.77}, "its_width_at_0_K_eV": {"HSE06": 0.79, "DD-r²SCAN": 0.82, "HISS": 0.81, "r²SCAN": 0.78}, "absorbed_light_that_frees_the_carrier_eV": {"HSE06": 7.1, "DD-r²SCAN": 8.52, "HISS": 7.77}, "doubts_on_the_cross_section": "In HSE06 the capture releases over three times its relaxation energy, where one vibration gives far too little, and other routes usually take over. An attractive centre often captures much faster through its hydrogen-like states.", "direct_multiphonon_cross_section_at_300_K_cm²": {"HSE06": "under 1e-24", "DD-r²SCAN": "under 1e-24", "HISS": "under 1e-24", "r²SCAN": "under 1e-24"}, "in_HSE06": {"coupling_eV_per_u½Å": 0.0009, "coupling_taken_at": "C_O(+1)", "Sommerfeld_factor_at_300_K": 51.0}}, "hole_capture": {"reaction": "C_O(+1) + h⁺ → C_O(+2)", "centre": "repulsive", "energy_released_eV": {"HSE06": 2.25, "DD-r²SCAN": 3.72, "HISS": 2.83, "r²SCAN": 1.34}, "barrier_on_the_curves_eV": {"HSE06": 0.09, "r²SCAN": 0.0}, "Marcus's_barrier_eV": {"HSE06": 0.08, "DD-r²SCAN": 0.64, "HISS": 0.22, "r²SCAN": 0.0}, "emitted_light_eV": {"HSE06": 0.72, "DD-r²SCAN": 2.07, "HISS": 1.2}, "its_width_at_0_K_eV": {"DD-r²SCAN": 0.82, "HISS": 0.81}, "absorbed_light_that_frees_the_carrier_eV": {"HSE06": 3.81, "DD-r²SCAN": 5.39, "HISS": 4.47, "r²SCAN": 2.84}, "doubts_on_the_cross_section": "A point charge overstates the repulsion of so heavy or weakly screened a carrier.", "direct_multiphonon_cross_section_at_300_K_cm²": {"HSE06": "under 1e-24", "DD-r²SCAN": "under 1e-24", "HISS": "under 1e-24"}, "in_HSE06": {"coupling_eV_per_u½Å": 0.0093, "coupling_taken_at": "C_O(+1)", "Sommerfeld_factor_at_300_K": 4.2e-10}}, "agreement_between_methods": {"the_level_lies": {"in the gap's lower half": "HSE06, DD-r²SCAN, HISS and r²SCAN"}, "the_lower_barrier_on_the_curves_is": {"the hole's": "HSE06, DD-r²SCAN, HISS and r²SCAN"}, "the_electron's_capture_is": {"inverted": "HSE06, DD-r²SCAN, HISS and r²SCAN"}, "the_hole's_capture_is": {"inverted": "HSE06, DD-r²SCAN and HISS", "not inverted": "r²SCAN"}, "range_of_λ_among_the_hybrids_as_percent_of_its_mean": 7}, "atoms_in_HSE06": {"orbital_that_takes_the_carrier": "By Löwdin's projections at x = 0.5 and one k-point, which can make like atoms differ, it has 64% on C1 (mostly p) and 20% on O1 (mostly p), and 0% on the half of the atoms that is furthest from the defect.", "bonds_and_near_distances_that_change_most_Å_from_+2_to_+1": ["Si3–O1 1.808 → 1.666", "O1–C1 1.261 → 1.379", "Si2–C1 1.953 → 1.856", "Si1–C1 1.930 → 1.838", "O4–Si1 1.780 → 1.863", "Si4–O4 1.820 → 1.787"], "columns": "atom | place at x = 0, in Å from the defect's middle | move to x = 1, in Å | moments at x = 0 and 1, in μB | Bader charges likewise", "nearest_atoms": ["Si1 | 0.96 -0.14 -0.41 | -0.10 0.02 0.02 | 0.00 0.07 | 3.18 3.17", "C1 | -0.80 0.53 -0.01 | 0.05 0.13 0.02 | 0.00 0.58 | -0.18 -0.86", "O1 | -1.17 -0.09 1.02 | 0.01 -0.04 0.04 | 0.00 0.16 | -1.31 -1.38", "O2 | 1.72 -0.16 0.95 | 0.03 -0.05 -0.05 | 0.00 0.01 | -1.67 -1.68", "O3 | 0.33 -1.48 -1.00 | 0.01 -0.03 0.00 | 0.00 0.02 | -1.65 -1.66", "O4 | 2.13 0.34 -1.66 | -0.02 0.01 -0.02 | 0.00 0.00 | -1.69 -1.69", "Si2 | -1.79 1.58 -1.34 | 0.05 -0.02 0.05 | 0.00 0.07 | 3.26 3.25", "Si3 | -2.66 -0.34 2.02 | 0.11 0.01 -0.05 | 0.00 0.02 | 3.33 3.34", "Si4 | 2.29 -0.67 -3.17 | -0.01 0.01 0.02 | 0.00 0.00 | 3.33 3.33"]}, "curves_in_HSE06": {"columns": "x | Q in u½Å | the cell's energy in eV above its own minimum, of C_O(+2) | of C_O(+1). Brackets mark a point that the curve leaves out, as one charge's electrons are changing their state there or before it, and a dash one that wasn't obtained.", "points": ["-1.47 | -2.48 | 2.596 | (6.802)", "-1.08 | -1.82 | 1.399 | 4.999", "-0.70 | -1.19 | 0.600 | 3.448", "-0.34 | -0.58 | 0.141 | 2.175", "0.00 | 0.00 | 0.000 | 1.228", "0.25 | 0.42 | 0.075 | 0.699", "0.50 | 0.85 | 0.301 | 0.314", "0.75 | 1.27 | 0.675 | 0.079", "1.00 | 1.69 | 1.195 | 0.000", "1.33 | 2.25 | 2.112 | 0.145", "1.68 | 2.83 | 3.302 | 0.607", "2.02 | 3.42 | 4.691 | 1.408", "2.38 | 4.02 | (6.266) | 2.611"]}, "host_crystal": {"primitive_cell_Å": ["4.9192 0.0000 0.0000", "-2.4596 4.2602 0.0000", "0.0000 0.0000 5.4160"], "supercell_matrix": [[-2, 1, 0], [-2, -3, 0], [2, 1, 2]], "nearest_image_Å": 13, "means_over_directions_in_r²SCAN": {"optical_permittivity": 2.4, "static_permittivity": 4.5, "mean_longitudinal_optical_phonon_meV": 124}, "masses_of_one_band_and_valley_in_HSE06": {"electron": {"density_of_states": 0.49, "harmonic_mean": 0.49}, "hole": {"density_of_states": 4.2, "harmonic_mean": 3.0}}}, "notes_on_the_results": {"notes_with_values_in_HSE06_unless_they_name_another_method": ["C_O(+1) is never the lowest charge (a negative U), by at least 0.27 eV: +2 and 0 are equal at 1.98 eV from the valence band's edge.", "A level that involves a strongly relaxed state can depend on the cell. "]}, "run_times": ["HSE06 relaxation and search for lower electronic states in our DFT code, 3 runs (144 atoms): 18 to 26 s each on one H200.", "HSE06 in our DFT code: both charges' relaxations, the points of both curves, and the searches for lower electronic states (144 atoms): 117 s on one H200.", "HSE06 relaxation of the perfect supercell, and band edges in the primitive cell, in our DFT code (144 atoms): 15 s on one H200.", "HSE06 electron–phonon couplings with the band edges in our DFT code (144 atoms): 104 s on one H200.", "DD-r²SCAN in our DFT code: both charges' relaxations, the points of both curves, and the searches for lower electronic states (144 atoms): 176 s on one H200.", "DD-r²SCAN relaxation of the perfect supercell, and band edges in the primitive cell, in our DFT code (144 atoms): 14 s on one H200.", "HISS in our DFT code: both charges' relaxations, the points of both curves, and the searches for lower electronic states (144 atoms): 202 s on one H200.", "HISS relaxation of the perfect supercell, and band edges in the primitive cell, in our DFT code (144 atoms): 24 s on one H200.", "r²SCAN in our DFT code: both charges' relaxations, the points of both curves, and the searches for lower electronic states (144 atoms): 387 s on 32 vCPUs (AMD EPYC).", "r²SCAN relaxation of the perfect supercell, and band edges in the primitive cell, in our DFT code (144 atoms): 10 s on 32 vCPUs (AMD EPYC)."]}